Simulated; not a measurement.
{"formula": "V3W", "space_group": "P4/mmm", "property": "relaxed structure and formation energy", "method": {"name": "r²SCAN", "program": "dft", "known_error": "On magnetic metals in our tests, it missed measured formation enthalpies by 0.08 eV per atom and volumes by 2% on average. Its competing phases and elements may have used any of our builds. Put on one zero, their energies agreed within 0.13 meV per atom in nine of ten, but about one magnetic run in fifty ended in another state."}, "notes": ["A learned potential took the relaxation's first steps, and DFT finished it. No distortion of lower symmetry was looked for, except any that an order of spins or orbitals brings, so the crystal may be unstable against one.", "The values with spin–orbit coupling rest on a further run, with no atom moved and the spins started along c. All the others leave it out.", "The hull is built from a list of measured and predicted phases of these elements, in the same method. Most of those were relaxed by a learned potential and then loosely by DFT, which in a few left the potential's cell as it was.", "In our tests the cohesive energies of 22 transition metals missed by 0.4 eV per atom on average, and a compound carries its elements' errors in proportion.", "The states at the Fermi level are averaged over about 0.1 eV.", "A label such as V1 counts that element's sites, in the structure's order.", "The formation energy is relative to bcc V and bcc W.", "r²SCAN can give a metal moments that are too large, or that the real one lacks, and can choose the wrong order."], "structure": {"cell": {"a": 4.291, "c": 3.035}, "sites": [["V", "1a", 0, 0, 0], ["V", "2e", 0, 0.5, 0.5], ["W", "1c", 0.5, 0.5, 0]], "relaxed_in": "r²SCAN", "before_relaxation": {"source": "a calculated one from the Alexandria database", "space_group": "P4/mmm", "cell": {"a": 4.298, "c": 3.06}, "sites": [["V", "1a", 0, 0, 0], ["V", "2e", 0, 0.5, 0.5], ["W", "1c", 0.5, 0.5, 0]]}}, "values": {"formation_energy_eV_per_atom": -0.041, "energy_above_hull_meV_per_atom": 7, "cohesive_energy_eV_per_atom": 5.54, "band_gap_eV": 0.0, "states_at_fermi_level_per_eV_per_atom": 1.21, "unenhanced_sommerfeld_coefficient_mJ_per_K2_per_mol_of_atoms": 2.86, "density_g_per_cm3": 10.0, "volume_Å3_per_atom": 13.97, "magnetic_order": "antiferromagnetic", "kind_of_order_is_decided_in_this_method": true, "net_moment_μB_per_formula_unit": 0.0, "formation_energy_with_spin_orbit_eV_per_atom": -0.037, "band_gap_with_spin_orbit_eV": 0.0, "states_at_fermi_level_with_spin_orbit_per_eV_per_atom": 1.22, "dimensions_of_bonding": 3, "is_polar": false, "nearest_neighbours_Å": {"V–V": 2.63, "V–W": 2.63}, "neighbours": {"V1": "10 V (8 at 2.63 and 2 at 3.03 Å) and 4 W at 3.03 Å", "V2": "10 V (4 at 2.63 and 6 at 3.03 Å) and 4 W at 2.63 Å", "W": "12 V (8 at 2.63 and 4 at 3.03 Å) and 2 W at 3.03 Å"}, "lowest_mixture_of_other_formulas": [{"formula": "V2W", "space_group": "P-3m1", "share_of_atoms": 0.643, "formation_energy_eV_per_atom": -0.06, "structure_is_from": "Alexandria"}, {"formula": "V9W", "space_group": "P2_1/m", "share_of_atoms": 0.357, "formation_energy_eV_per_atom": -0.027, "structure_is_by_analogy": true}], "energy_above_that_mixture_meV_per_atom": 7}, "notes_on_the_results": {"notes": ["Another structure of this formula, one built by analogy with a form of V₃Mo, in space group Fm-3m, lies 6 meV per atom below the crystal. That structure has a formation energy of −0.047 eV per atom and 14.0 Å³ per atom, and is listed with 4 atoms in its primitive cell. On its own mesh of k-points, that structure's gap is zero in r²SCAN."]}, "run_times": {"relaxation_and_ground_state": ["The learned potential PET-OMat, first guess at the structure, which DFT may not use (4 atoms): 11 s on 4 vCPUs (AMD EPYC).", "r²SCAN single point, 10 runs: from 5 s (4 atoms, 512 k-points, light settings) to 60 s (8 atoms, 256 k-points, spin-polarised, light settings) on 4 vCPUs (Intel Xeon), summing to 3.2 min.", "r²SCAN single point (8 atoms, 2,016 k-points, spin-polarised): 17 s on 16 vCPUs (AMD EPYC).", "r²SCAN relaxation (4 atoms, 648 k-points, spin-polarised, 4 steps): 14 s on 4 vCPUs (Intel Xeon).", "r²SCAN relaxation, 3 runs (spin-polarised): from 12 s (4 atoms, 3,630 k-points, 4 steps) to 26 s (4 atoms, 4,032 k-points, 6 steps) on 16 vCPUs, summing to 63 s.", "r²SCAN single point (8 atoms, 256 k-points, spin-polarised, light settings): 6.5 min on 4 vCPUs (Intel Xeon).", "r²SCAN single point with band energies (8 atoms, 2,016 k-points, bands at 346 k-points, spin-polarised): 41 s on 16 vCPUs (AMD EPYC).", "r²SCAN single point with density of states (8 atoms, 216 k-points, 1,728-point k-mesh for the density of states, spin-polarised): 21 s on 16 vCPUs (Intel Xeon).", "r²SCAN+SOC single point with density of states (8 atoms, 216 k-points, 1,728-point k-mesh for the density of states): 26 s on 16 vCPUs (AMD EPYC).", "Together these used 86 vCPU-minutes."]}}